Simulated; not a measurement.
{"formula": "Cr4O7", "space_group": "P-1", "property": "Bader charges", "method": {"name": "r²SCAN+U (U = 1 eV on Cr), with Bader's analysis of the density", "program": "our DFT code", "known_error": "In our tests on over 100 crystals, our DFT code's and VASP's mean charges of an element differed by 0.01 e in the median, and by about 0.3 e at most, in perchlorates, where our DFT code's match a calculation with all the electrons."}, "notes": ["Sites are numbered by element in the order of the structure's list, and are given only where an element's atoms differ by 0.05 e or more.", "A Bader charge is not an oxidation state: in a salt it's usually smaller, and in an alloy it also counts how the atoms share the space.", "Our own script averages the atoms' charges, and gives any maximum of the density on a bond between two like atoms of a non-metal or metalloid to those atoms.", "Electrons between the atoms, as in an electride, count as an atom's unless the density has a maximum there.", "The remaining notes are on the crystal's structure and ground state.", "r²SCAN+U can choose the wrong magnetic order, or give one to a crystal that really has none."], "caution": "The crystal's structure or ground state is in some doubt; see the notes after the results.", "values": {"mean_charges_e": {"Cr": 1.98, "O": -1.13}, "charges_of_unlike_sites_e": {"Cr1": 1.94, "Cr2": 1.96, "Cr3": 2.01, "Cr4": 2.0, "O1": -1.19, "O2": -1.08, "O3": -1.21, "O4": -1.2, "O5": -1.09, "O6": -1.08, "O7": -1.08}, "mean_basin_volumes_Å3": {"Cr": 7.2, "O": 11.2}}, "structure": {"cell": {"a": 5.395, "b": 6.699, "c": 6.977, "alpha": 63.97, "beta": 71.7, "gamma": 77.18}, "sites": [["Cr", "2i", 0.179, 0.096, 0.2671], ["Cr", "2i", 0.1853, 0.0907, 0.7677], ["Cr", "2i", 0.2809, 0.6278, 0.5934], ["Cr", "2i", 0.286, 0.635, 0.0844], ["O", "2i", 0.0267, 0.1743, 0.016], ["O", "2i", 0.0818, 0.389, 0.2625], ["O", "2i", 0.1658, 0.7764, 0.3045], ["O", "2i", 0.2085, 0.944, 0.5694], ["O", "2i", 0.3662, 0.3399, 0.5841], ["O", "2i", 0.3969, 0.5279, 0.8508], ["O", "2i", 0.464, 0.8955, 0.8768]], "relaxed_in": "r²SCAN+U (U = 1 eV on Cr)", "starting_structure": "a calculated one from the Open Quantum Materials Database"}, "ground_state": {"method": "r²SCAN+U", "program": "our DFT code", "energy_above_hull_meV_per_atom": 15, "magnetic_order": "ferromagnetic"}, "notes_on_the_results": {"notes": ["The remaining notes are on the crystal's structure and ground state.", "The crystal comes out as a metal with its U, which suits insulators: a U favours moments, and an order of charges or orbitals that would open a gap can be missed."]}, "run_times": {"this_property": ["Our DFT code, r²SCAN+U single point with Bader charges (22 atoms, 441 k-points, spin-polarised): 2.0 min on 16 vCPUs (AMD EPYC)."]}}